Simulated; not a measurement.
{"material": "amorphous Si₅₆C₄₄ at 2.342 g/cm³", "family": "covalent amorphous films", "design": {"base": "C", "second": "Si", "second_percent": 56, "third": null, "third_percent": 0, "fourth": null, "fourth_percent": 0, "packing": 92}, "nominal_atomic_percent": {"C": 44.0, "Si": 56.0}, "method": "One cell of this glass, which learned potentials quenched from the melt and DFT then relaxed. One cell's values scatter about the glass's. Springs hindered gas molecules from forming while it was hot, and where there is Si they also hinder any O from bonding to C or H. The density is an input. So fast a quench leaves far more dangling bonds than a real film has, and the composition may really crystallise or unmix. VASP then calculated the cells in r²SCAN+rVV10 at one k-point, without spin. A cell counts as relaxed if no force is over 0.15 eV/Å. A learned potential proposes how the ions follow a strain or a field, and directions in which it slides are pinned. That can leave one cell's modulus a fifth too high. The moduli are Voigt's averages, an upper bound. Neighbours are counted within 0.4 Å of the sum of their covalent radii but not across four-membered rings, and their means are over the atoms other than hydrogen. The mean bond length averages each kind of bond's median, and leaves out bonds to hydrogen. The formation energy is from the elements' crystals and molecules, whose runs had their own cutoff and k-meshes, with no correction. The electrons' responses are plain r²SCAN's. The spectrum is of independent electrons on a finer mesh, with the empty bands raised by HSE06's shift. The index is at 633 nm, from ε∞ in a finite field, with that spectrum's dispersion. A defect's absorption can pull a cell's index below √ε∞.", "check_against_measurements": {"summary": "Against measurements on deposited films, at their measured densities, this method's mean error, and its root-mean-square error in a change, were: Young's modulus 15% high and 31% (9 cases, and 4 with no value); index 31% high and 76% (10 cases, and 7 with no value); dielectric constant κ 4% low and 23% (13 cases, and 1 with no value). Over amorphous materials of all sorts, they were 1% high and 2% for 50 bond lengths, and 1% high and 13% for 53 coordination numbers. The index did no better than predicting no change. No formation energy or thermal conductivity was compared.", "properties": {"Young's modulus": {"bar": "missed, with an error in a change of 31%, against a bar of 22% and 143% for predicting no change", "least_change_taken_as_resolved": "37%"}, "dielectric constant κ": {"bar": "missed, with an error in a change of 23%, against a bar of 15% and 40% for predicting no change", "least_change_taken_as_resolved": "27%"}, "mean bond length": {"bar": "missed, with an error in a change of 2.7% among films, against a bar of 2% and 22% for predicting no change", "least_change_taken_as_resolved": "4%"}, "mean coordination number": {"bar": "missed, with an error in a change of 13% (15% among films), against a bar of 10% and 69% for predicting no change", "least_change_taken_as_resolved": "17%"}}, "failed": {"refractive index": "an error in a change of 76%, against a bar of 3.5% and 18% for predicting no change"}}, "atoms_in_the_cell": {"C": 44, "Si": 56}, "density_g_per_cm3": 2.342, "youngs_modulus_gpa": 172.464, "mean_coordination": 3.82, "mean_bond_length_angstrom": 1.97, "formation_energy_ev_per_atom": 0.326, "pressure_gpa": -6.061, "bulk_modulus_gpa": 87.161, "shear_modulus_gpa": 73.689, "failures": [], "structure_from_the_learned_potential": {"cubic_cell_side_angstrom": 11.421, "positions_angstrom": {"C": [[6.65, 5.626, 8.889], [10.014, 3.496, 1.972], [6.724, 3.446, 2.421], [5.877, 5.963, 3.913], [3.736, 6.186, 10.658], [3.992, 4.348, 2.093], [4.39, 10.512, 4.962], [3.866, 2.717, 2.023], [4.288, 9.055, 11.178], [6.264, 8.759, 7.08], [4.255, 3.627, 7.78], [8.187, 6.566, 5.963], [2.867, 6.125, 4.476], [5.526, 1.332, 6.352], [11.077, 2.376, 7.295], [8.833, 1.237, 6.138], [0.888, 1.441, 1.087], [0.201, 5.944, 2.964], [7.089, 3.932, 6.314], [1.427, 3.386, 3.542], [2.009, 2.482, 9.404], [2.418, 1.397, 6.093], [10.178, 8.424, 4.279], [2.325, 8.363, 8.744], [7.568, 8.321, 0.471], [6.359, 5.553, 0.583], [0.863, 10.069, 2.798], [6.806, 2.198, 8.446], [4.423, 3.506, 4.733], [7.161, 8.736, 4.357], [2.001, 7.437, 1.491], [5.04, 6.055, 6.476], [10.531, 8.144, 1.059], [9.556, 4.93, 8.084], [4.697, 3.25, 10.882], [11.0, 7.689, 7.283], [8.536, 6.171, 2.723], [0.775, 5.826, 9.535], [10.933, 3.114, 10.341], [9.696, 3.958, 4.731], [1.781, 4.262, 0.515], [8.084, 3.376, 10.733], [9.267, 5.739, 11.115], [1.413, 9.745, 5.918]], "Si": [[11.151, 4.234, 3.421], [2.792, 10.925, 5.664], [10.175, 7.095, 2.878], [3.59, 4.601, 0.255], [7.782, 9.348, 6.149], [10.948, 6.214, 8.238], [6.11, 8.63, 10.769], [8.554, 4.104, 3.007], [5.229, 2.428, 3.344], [0.742, 8.783, 1.62], [4.574, 1.729, 0.591], [2.467, 6.601, 9.199], [6.587, 6.846, 7.226], [1.326, 1.618, 7.727], [7.936, 6.525, 0.881], [1.128, 1.787, 4.564], [5.643, 0.438, 4.742], [0.619, 9.095, 4.363], [0.658, 1.506, 10.57], [3.91, 2.522, 9.283], [10.863, 6.635, 11.246], [5.473, 0.849, 8.231], [6.523, 3.677, 0.286], [8.697, 9.586, 3.61], [1.919, 2.828, 1.775], [10.257, 3.29, 8.612], [10.36, 1.586, 1.673], [1.097, 4.039, 10.204], [3.058, 4.444, 3.806], [0.983, 8.949, 7.552], [5.71, 5.048, 2.318], [9.608, 7.896, 6.065], [7.198, 2.119, 6.619], [8.937, 9.164, 1.227], [8.015, 11.345, 5.025], [7.458, 6.887, 4.163], [1.593, 7.02, 3.642], [9.835, 0.925, 7.79], [3.684, 9.286, 9.488], [8.741, 4.835, 6.239], [5.719, 4.711, 5.308], [1.001, 5.826, 1.244], [4.053, 2.464, 6.214], [4.48, 6.874, 4.881], [8.295, 2.096, 9.41], [8.336, 5.097, 9.598], [3.344, 7.673, 0.311], [5.643, 6.347, 10.413], [0.296, 11.137, 8.709], [10.328, 2.326, 5.561], [3.656, 5.359, 7.461], [5.791, 9.825, 8.586], [6.139, 3.956, 8.019], [9.69, 3.867, 0.143], [5.392, 9.007, 5.18], [0.779, 0.389, 2.656]]}}, "structure_relaxed_by_dft": {"cubic_cell_side_angstrom": 11.421, "positions_angstrom": {"C": [[6.647, 5.652, 8.87], [10.006, 3.515, 1.953], [6.726, 3.467, 2.391], [5.872, 5.968, 3.916], [3.741, 6.178, 10.637], [3.986, 4.354, 2.091], [4.395, 10.504, 4.956], [3.87, 2.732, 2.039], [4.273, 9.073, 11.126], [6.275, 8.766, 7.067], [4.266, 3.626, 7.786], [8.176, 6.557, 5.949], [2.853, 6.119, 4.499], [5.532, 1.326, 6.38], [11.12, 2.402, 7.271], [8.843, 1.246, 6.159], [0.831, 1.458, 1.125], [0.213, 5.937, 2.951], [7.093, 3.918, 6.307], [1.428, 3.387, 3.56], [2.021, 2.484, 9.41], [2.415, 1.381, 6.079], [10.178, 8.416, 4.265], [2.3, 8.366, 8.738], [7.582, 8.346, 0.425], [6.354, 5.586, 0.574], [0.886, 10.049, 2.795], [6.846, 2.187, 8.484], [4.428, 3.502, 4.736], [7.171, 8.74, 4.354], [2.011, 7.423, 1.439], [5.039, 6.057, 6.481], [10.553, 8.15, 1.047], [9.534, 4.889, 8.078], [4.725, 3.24, 10.91], [10.987, 7.655, 7.271], [8.537, 6.169, 2.71], [0.731, 5.832, 9.571], [10.921, 3.102, 10.344], [9.672, 3.966, 4.705], [1.783, 4.256, 0.514], [8.086, 3.434, 10.701], [9.269, 5.768, 11.085], [1.389, 9.747, 5.916]], "Si": [[11.153, 4.241, 3.416], [2.793, 10.902, 5.658], [10.184, 7.085, 2.875], [3.594, 4.602, 0.263], [7.796, 9.343, 6.13], [10.928, 6.177, 8.225], [6.098, 8.639, 10.733], [8.542, 4.132, 2.983], [5.237, 2.427, 3.348], [0.77, 8.762, 1.604], [4.502, 1.719, 0.59], [2.42, 6.613, 9.211], [6.589, 6.85, 7.216], [1.34, 1.598, 7.741], [7.945, 6.536, 0.86], [1.124, 1.792, 4.575], [5.646, 0.442, 4.761], [0.622, 9.072, 4.358], [0.644, 1.507, 10.602], [3.935, 2.526, 9.295], [10.878, 6.627, 11.226], [5.496, 0.851, 8.247], [6.551, 3.714, 0.303], [8.706, 9.601, 3.613], [1.916, 2.835, 1.786], [10.268, 3.267, 8.609], [10.344, 1.632, 1.742], [1.091, 4.028, 10.209], [3.065, 4.443, 3.805], [0.969, 8.92, 7.527], [5.704, 5.063, 2.316], [9.596, 7.893, 6.05], [7.205, 2.117, 6.647], [8.944, 9.134, 1.234], [8.02, 11.345, 5.058], [7.458, 6.884, 4.165], [1.582, 6.998, 3.665], [9.874, 0.96, 7.79], [3.672, 9.308, 9.441], [8.73, 4.831, 6.234], [5.716, 4.707, 5.315], [1.009, 5.814, 1.232], [4.063, 2.459, 6.213], [4.467, 6.87, 4.887], [8.282, 1.963, 9.57], [8.322, 5.111, 9.588], [3.352, 7.681, 0.282], [5.647, 6.371, 10.394], [0.279, 11.122, 8.763], [10.32, 2.345, 5.546], [3.713, 5.366, 7.536], [5.782, 9.823, 8.566], [6.17, 3.947, 8.018], [9.692, 3.915, 0.126], [5.398, 8.993, 5.176], [0.764, 0.36, 2.665]]}}, "run_times": ["melt and quenches on learned NEPs in LAMMPS, and an anneal on PET-MAD-S 1.6, 6 runs (100 atoms): 4,724 to 5,529 s each on 4 vCPUs (AMD EPYC).", "r²SCAN+rVV10 relaxation in VASP, 5 runs (100 atoms): 303 to 980 s each on 16 vCPUs (AMD EPYC, Intel Xeon).", "r²SCAN response to a field in VASP, 2 runs (100 atoms): 2,046 to 2,385 s each on 16 vCPUs (AMD EPYC).", "r²SCAN response to a field in VASP (again, by damped steps, as the Born charges had missed their sum rule), 2 runs (100 atoms): 5,191 to 6,049 s each on 16 vCPUs (AMD EPYC).", "r²SCAN+rVV10 force constants in VASP, 2 runs (100 atoms): 464 to 924 s each on 16 vCPUs (AMD EPYC, Intel Xeon).", "r²SCAN+rVV10 elastic constants in VASP, 5 runs (100 atoms): 682 to 1,230 s each on 16 vCPUs (AMD EPYC, Intel Xeon).", "HSE06 levels in VASP, 3 runs (100 atoms): 83 to 134 s each on 16 vCPUs (AMD EPYC, Intel Xeon).", "r²SCAN optical spectrum in VASP, 3 runs (100 atoms): 452 to 643 s each on 16 vCPUs (AMD EPYC).", "r²SCAN response to a field in VASP, with no result: 63 s on 16 vCPUs (AMD EPYC)."]}